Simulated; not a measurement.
{"formula": "PtV2Se6", "space_group": "C2/m", "property": "one free layer's structure and bands, and the energy to peel it off the crystal", "method": {"name": "r²SCAN+rVV10", "program": "dft", "known_error": "Layers with moments or a Hubbard U are all but untested against measurement, and in our tests of r²SCAN+rVV10 on others its exfoliation energies lay within the wide scatter of measurements for three crystals and 35% under the one measurement for a fourth, and of gapless layers only graphene has been compared, whose work function it put 0.3 eV too low."}, "notes": ["Energies are for each Å² that the layer has in the crystal.", "The layer's values leave out spin–orbit coupling.", "The free layer keeps the order of spins that it has within the crystal, and no other was tried.", "r²SCAN can give a metal moments that the real one lacks, so the layer's may be false, and so may the bands that it has with them.", "The shortest contact between the crystal's layers is Se–Se.", "The layer was relaxed with about 14 Å of vacuum between its images, keeping its symmetry, and wasn't tested for distortions or unstable vibrations. Its cell is converged to about 0.3% by its stress, with any steps made between relaxations in fixed cells.", "The space group and the ground state are the bulk crystal's, as are the sizes of the errors in the later notes, though their warnings about the method hold for the layer too.", "The remaining notes are on the crystal's structure and ground state.", "Without a U, r²SCAN+rVV10 can turn an insulating sulfide or selenide with moments into a metal, as r²SCAN did GaV₄S₈ in our tests, though most such metals had no gap in HSE06 either.", "r²SCAN+rVV10 can give a metal moments that are too large, or that the real one lacks, and can choose the wrong order."], "structure": {"free_layer": {"layer_group_in_its_standard_setting": "c2/m11", "cell": {"a": 3.441, "b": 18.313, "gamma": 90.0}, "columns": ["element", "x", "y", "height_Å", "moment_within_its_sphere_μB"], "atoms": [["Pt", 0.0, 0.0, 0.0, 0.0], ["Pt", 0.5, 0.5, 0.0, 0.0], ["V", 0.0, 0.6788, -0.04, 1.27], ["V", 0.5, 0.1788, -0.04, -1.27], ["V", 0.0, 0.3212, 0.04, -1.27], ["V", 0.5, 0.8212, 0.04, 1.27], ["Se", 0.0, 0.2238, -1.643, 0.11], ["Se", 0.5, 0.7238, -1.643, -0.11], ["Se", 0.0, 0.5609, -1.419, -0.04], ["Se", 0.5, 0.0609, -1.419, 0.04], ["Se", 0.0, 0.8865, -1.38, -0.1], ["Se", 0.5, 0.3865, -1.38, 0.1], ["Se", 0.0, 0.1135, 1.38, 0.1], ["Se", 0.5, 0.6135, 1.38, -0.1], ["Se", 0.0, 0.4391, 1.419, 0.04], ["Se", 0.5, 0.9391, 1.419, -0.04], ["Se", 0.0, 0.7762, 1.643, -0.11], ["Se", 0.5, 0.2762, 1.643, 0.11]], "relaxed_in": "r²SCAN+rVV10"}, "bulk_crystal": {"cell": {"a": 13.01, "b": 3.507, "c": 8.469, "beta": 104.3}, "sites": [["Pt", "2a", 0, 0, 0], ["V", "4i", 0.318, 0, 0.6424], ["Se", "4i", 0.0371, 0, 0.3046], ["Se", "4i", 0.3179, 0, 0.3544], ["Se", "4i", 0.3592, 0, 0.9557]], "relaxed_in": "r²SCAN+rVV10", "starting_structure": "a calculated one from the Alexandria database"}}, "values": {"exfoliation_energy_meV_per_Å2": 23.3, "exfoliation_energy_meV_per_atom": 84, "layer_band_gap_eV": 0.0, "layer_work_function_eV": 5.58, "layer_magnetic_order": "antiferromagnetic", "layer_thickness_between_outermost_nuclei_Å": 3.29, "layer_strain_when_freed_percent": {"least": -1.9, "greatest": -1.7}, "layer_spacing_in_the_crystal_Å": 5.73, "shortest_contact_between_layers_Å": 3.46}, "ground_state": {"method": "r²SCAN+rVV10", "program": "dft", "energy_above_hull_meV_per_atom": 27, "magnetic_order": "antiferromagnetic"}, "notes_on_the_results": {"notes": ["The layer's bands touch or nearly do, so in this method any gap is under 0.05 eV.", "The cell given is the layer's magnetic one, with 2 times the area of its chemical cell."]}, "run_times": {"this_property": ["r²SCAN+rVV10 single point, 11 runs (18 atoms, spin-polarised): from 36 s (48 k-points, cell with vacuum) to 6.0 min (576 k-points) on 16 vCPUs, summing to 29 min.", "r²SCAN+rVV10 relaxation in a fixed cell, 4 runs (18 atoms, 48 k-points, spin-polarised, cell with vacuum, 5 steps): 53 to 78 s each on 16 vCPUs (AMD EPYC), summing to 4.2 min.", "r²SCAN+rVV10 single point with band energies, 2 runs (18 atoms, 48 k-points, spin-polarised, cell with vacuum): 69 s (bands at 40 k-points) and 2.4 min (bands at 81 k-points) on 16 vCPUs (AMD EPYC).", "Together these used 9.7 vCPU-hours."]}}